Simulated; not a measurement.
{"formula": "CrGeTe3", "space_group": "R-3", "property": "lattice thermal conductivity", "of": {"temperature_K": 600}, "method": {"name": "the phonons' Boltzmann equation with three-phonon, four-phonon and isotope scattering but none by spins, and wave-like tunnelling between branches, on forces from r²SCAN+rVV10", "program": "The DFT code, phono3py 4.13 and FourPhonon 1.3, with our own scripts for the force constants", "known_error": "In our test of r²SCAN+rVV10 near 300 K on 14 crystals of layers or chains, and none of molecules, it was typically a factor of 1.4 from the measured value, and mostly too high. None of those was a metal or a magnet, or held hydrogen."}, "notes": ["The conductivity is a mean over directions, for the perfect lattice as it is at 0 K, whether or not that survives to this temperature.", "Across weak bonds the value is the least sure: in three layered crystals, other random supercells moved it by 11 to 24%, and the ratio of the best direction to the worst by up to 37%.", "The forces are those of the ferromagnetic state that was calculated, at 0 K. Heat that the spins carry is left out, and so is their scattering of phonons. That scattering would lower the lattice's part, above all where the spins are disordered. In our test at 300 K, MnF₂, MnO and MnTe, and NiO and Fe₂O₃ with a U, came out at 0.7 to 1.4 times their measured conductivities, but Cr₂O₃ at 3.4 times.", "The strongest bonds set the cubic forces' share, which says little of a loosely held atom.", "The carriers' medians are weighted by the heat that each mode carries, and that of the free path needn't be the product of the other two. These medians follow whichever modes still carry the heat, so more scattering can raise them.", "The carriers' speed along a direction is only its part that way, and the figures that name no direction are of the mean.", "Branches are counted from the lowest at each wavevector.", "The phonons' mesh has 1,089 wavevectors, and a listed mode's share of the heat is that of all its equivalent wavevectors together. The modes nearest Γ also stand for the longer waves that the mesh misses, so their shares, and those of the lowest frequencies, depend on the mesh.", "Tunnelling between branches is in the conductivity, and is left out of the shares of the heat and of the medians.", "The grains' walls are taken to scatter every phonon. The values by axis within one grain have the bulk crystal's tunnelling.", "The heat capacity and the diffusivity too are the vibrations' alone.", "Wavevectors q are in the reciprocal axes of the conventional cell.", "The values leave out spin–orbit coupling.", "The remaining notes are on the crystal's structure and ground state.", "Without a U, the gap in r²SCAN+rVV10 of a compound with moments on an open d shell can be several times too narrow.", "With spin–orbit coupling a gap in r²SCAN+rVV10 is usually too narrow, so it needn't be nearer the real one than the gap without.", "r²SCAN+rVV10 can choose the wrong magnetic order, or give one to a crystal that really has none."], "caution": "Some of these results are doubtful; see the notes after them.", "values": {"conductivity_W_per_m_K": 4.1, "conductivity_by_axis_W_per_m_K": {"a": 5.7, "b": 5.7, "c": 0.76}, "isotopically_pure_conductivity_W_per_m_K": 4.1, "conductivity_in_100_nm_grains_W_per_m_K": 2.6, "conductivity_by_axis_within_one_100_nm_grain_W_per_m_K": {"a": 3.6, "b": 3.6, "c": 0.47}, "frequency_below_which_heat_is_carried_in_100_nm_grains_cm-1": {"50%": 42, "90%": 75}, "percent_of_heat_by_the_lowest_three_branches_in_100_nm_grains": 78, "lattice_thermal_diffusivity_mm2_per_s": 2.8, "isochoric_heat_capacity_MJ_per_m3_K": 1.44, "heat_carriers": {"median_free_path_nm": 45, "median_speed_km_per_s": 2.0, "median_lifetime_ps": 21, "percent_of_heat_capacity_that_carries_half_the_heat": 1.8}, "heat_carriers_along_the_best_direction": {"median_speed_km_per_s": 1.7, "median_lifetime_ps": 21, "percent_of_heat_capacity_that_carries_half_the_heat": 1.1}, "heat_carriers_along_the_worst_direction": {"median_speed_km_per_s": 1.1, "median_lifetime_ps": 36, "percent_of_heat_capacity_that_carries_half_the_heat": 0.19}, "frequency_below_which_heat_is_carried_cm-1": {"50%": 38, "90%": 68}, "percent_of_heat_by_frequency_cm-1": {"0 to 20": 10, "20 to 30": 23, "30 to 40": 21, "40 to 50": 16, "50 to 60": 13, "60 to 70": 7, "70 to 80": 4, "over 80": 5}, "percent_of_heat_by_branch": {"1": 21, "2": 30, "3": 33, "4": 4, "5": 2, "6": 5, "7 to 30": 5}, "modes_that_carry_the_most_heat": [{"branch": 3, "at": "q = (1/11, 0, 0)", "equivalent_wavevectors": 6, "frequency_cm-1": 20, "speed_km_per_s": 3.9, "lifetime_ps": 96, "percent_of_heat": 5.3}, {"branch": 3, "at": "q = (1/11, 0, 1/3)", "equivalent_wavevectors": 6, "frequency_cm-1": 22, "speed_km_per_s": 3.6, "lifetime_ps": 59, "percent_of_heat": 2.6}, {"branch": 3, "at": "q = (0, 1/11, 1/3)", "equivalent_wavevectors": 6, "frequency_cm-1": 22, "speed_km_per_s": 3.6, "lifetime_ps": 53, "percent_of_heat": 2.3}, {"branch": 2, "at": "q = (1/11, 0, 0)", "equivalent_wavevectors": 6, "frequency_cm-1": 13, "speed_km_per_s": 2.5, "lifetime_ps": 70, "percent_of_heat": 1.6}, {"branch": 3, "at": "q = (1/11, 1/11, 0)", "equivalent_wavevectors": 6, "frequency_cm-1": 35, "speed_km_per_s": 3.7, "lifetime_ps": 38, "percent_of_heat": 1.5}, {"branch": 3, "at": "q = (1/11, 1/11, 1/3)", "equivalent_wavevectors": 6, "frequency_cm-1": 35, "speed_km_per_s": 3.6, "lifetime_ps": 41, "percent_of_heat": 1.4}, {"branch": 2, "at": "q = (0, 1/11, 1/3)", "equivalent_wavevectors": 6, "frequency_cm-1": 14, "speed_km_per_s": 2.4, "lifetime_ps": 66, "percent_of_heat": 1.3}, {"branch": 2, "at": "q = (1/11, 0, 1/3)", "equivalent_wavevectors": 6, "frequency_cm-1": 14, "speed_km_per_s": 2.4, "lifetime_ps": 66, "percent_of_heat": 1.3}], "heat_capacity_weighted_anharmonic_linewidth_percent_of_frequency": 2.6, "that_linewidth_without_four_phonon_scattering_percent": 1.1, "cubic_forces_at_classical_thermal_displacements_percent_of_harmonic": 24, "four_phonon_percent_of_heat_carrying_phonons_scattering": 11, "tunnelling_percent_of_conductivity": 2}, "structure": {"cell": {"a": 6.875, "c": 20.768}, "sites": [["Cr", "6c", 0, 0, 0.1658], ["Ge", "6c", 0, 0, 0.4427], ["Te", "18f", -0.0029, 0.3671, 0.583]], "relaxed_in": "r²SCAN+rVV10", "starting_structure": "a measured one from the Crystallography Open Database"}, "measured": ["The measured thermal conductivity of the lattice is about 5.34 W/(m K), in the basal plane, at 300 K, on a single crystal (Liu et al., arXiv:2203.00817, 2022).", "Defects scatter too, so a real sample's value tends to lie below a perfect crystal's."], "ground_state": {"method": "r²SCAN+rVV10", "program": "dft", "energy_above_hull_meV_per_atom": 0, "magnetic_order": "ferromagnetic"}, "notes_on_the_results": {"notes": ["The force constants were fitted to the forces in 142 randomly displaced supercells, without the long-range forces of Born charges, which couldn't be calculated.", "The conductivity would be 14% higher without four-phonon scattering, and 4% lower in the relaxation-time approximation.", "Our own correction for the longest sound waves, which phono3py's mesh samples poorly, gives 8% of the conductivity.", "Tunnelling isn't calculated again for the mean values without four-phonon scattering, with one isotope of each element and in grains, but is held at 0.09 W/(m K).", "By the fitted force constants, the lowest optical mode at Γ is 69 cm⁻¹, with 59% of its kinetic energy on Ge and 36% on Te; and the lowest mode of the waves that double the cell, at q = (0, 0, 3/2), is 20 cm⁻¹, moving the atoms mostly perpendicular to c, with 75% of its kinetic energy on Te, 14% on Ge and 11% on Cr. Under 40 cm⁻¹ the fit can be off by tens of cm⁻¹, and can hide a weak instability.", "A separate calculation of its harmonic spectrum, by frozen waves, found no imaginary mode at its own wavevectors."]}, "run_times": {"this_property": ["Drawing of randomly displaced supercells: 1 s on 4 vCPUs (Intel Xeon).", "r²SCAN+rVV10 single point, 146 runs (spin-polarised): from 13 s (30 atoms, 2×2×2 k-mesh) to 99 s (50 atoms, 18 k-points) on 16 vCPUs, summing to 78 min.", "PBEsol+U single point, 13 runs (10 atoms, spin-polarised): from 6 s (25 k-points, light settings) to 38 s (50 k-points) on 4 vCPUs (AMD EPYC), summing to 3.8 min.", "PBEsol+U search for the lowest filling of the orbitals, 2 runs (10 atoms, 16 k-points, spin-polarised, light settings): 4 to 95 s each on 4 vCPUs (AMD EPYC).", "PBEsol+U relaxation, 2 runs (10 atoms, spin-polarised): 10 s (196 k-points, 2 steps) and 14 s (81 k-points, 7 steps) on 16 vCPUs (AMD EPYC).", "PBEsol+U single point with band energies, 3 runs (10 atoms, 196 k-points, spin-polarised): from 9 s (bands at 43 k-points) to 20 s (bands at 92 k-points) on 16 vCPUs (AMD EPYC), summing to 38 s.", "PBEsol+U single point with band energies (10 atoms, 196 k-points, bands at 15 k-points, spin-polarised): 23 s on 4 vCPUs (AMD EPYC).", "phono3py and FourPhonon, phonon Boltzmann transport with three-phonon scattering and randomly sampled four-phonon processes, after a fit of force constants to given forces (10 atoms, 1,089 three-phonon q-points): 3.5 min on 16 vCPUs (Intel Xeon).", "Together these used 22 vCPU-hours."]}}